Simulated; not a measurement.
{"formula": "CsSrAcBr6", "space_group": "P-31c", "property": "electric field gradients and quadrupole couplings", "method": {"name": "r²SCAN+rVV10", "program": "dft", "known_error": "In our tests on 74 crystals, 83 quadrupole couplings of various elements lay typically 10% from the measured ones, and within 25% four times in five, though small ones can be far off."}, "notes": ["The gradients are for atoms at rest. Vzz is the tensor's principal value of largest size. A coupling is the size of eQVzz/h, for the isotope's tabulated quadrupole moment Q (Stone, IAEA, INDC(NDS)-0833, 2021).", "We haven't compared a gradient at Ac with measurement, so the known error doesn't cover it.", "The values leave out spin–orbit coupling.", "The remaining notes are on the crystal's structure and ground state.", "The gap of a halide in r²SCAN+rVV10 is typically 25 to 35% too narrow, by our tests.", "With spin–orbit coupling a gap in r²SCAN+rVV10 is usually too narrow, so it needn't be nearer the real one than the gap without."], "structure": {"cell": {"a": 8.01, "c": 14.344}, "sites": [["Cs", "2b", 0, 0, 0], ["Sr", "2c", "1/3", "2/3", 0.25], ["Ac", "2d", "2/3", "1/3", 0.25], ["Br", "12i", 0.0001, 0.3814, 0.6296]], "relaxed_in": "r²SCAN+rVV10", "starting_structure": "a calculated one from the Alexandria database"}, "values": {"sites": {"Cs": {"Vzz_1e21_V_per_m2": 2.12, "asymmetry": 0.0, "isotope": "133Cs", "quadrupole_coupling_size_MHz": 0.176, "highest_NQR_line_MHz": 0.038}, "Sr": {"Vzz_1e21_V_per_m2": 0.169, "asymmetry": 0.0, "isotope": "87Sr", "quadrupole_coupling_size_MHz": 1.25, "highest_NQR_line_MHz": 0.208}, "Ac": {"Vzz_1e21_V_per_m2": 1.3, "asymmetry": 0.0}, "Br": {"Vzz_1e21_V_per_m2": -4.5, "asymmetry": 0.63, "Vzz_axis": "at 82° to its shortest bond (to Sr)", "isotope": "79Br", "quadrupole_coupling_size_MHz": 33.6, "highest_NQR_line_MHz": 17.9}}}, "ground_state": {"method": "r²SCAN+rVV10", "program": "dft", "energy_above_hull_meV_per_atom": 102, "magnetic_order": "none"}, "notes_on_the_results": {"notes": ["By Löwdin's projections, Br's p orbital along the axis of Vzz holds 1.84 electrons, and the two across it 1.78 each on average. These counts move charge from anions to cations, so they compare only between sites with like neighbours, and to about 0.03 electron. In our tests an imbalance of under 0.2 electron followed the gradient poorly."]}, "run_times": {"this_property": ["r²SCAN+rVV10 single point with electric field gradients (18 atoms, 75 k-points): 22 s on 16 vCPUs (Intel Xeon).", "r²SCAN+rVV10 single point (18 atoms, 75 k-points): 32 s on 16 vCPUs (Intel Xeon).", "Together these used 14 vCPU-minutes."]}}